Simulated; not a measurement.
{"series": "Exchange of hydroxide, oxide or water for C₂H₅NO₂, to give Sn(IV) with n × glycinate, at a net charge of 0", "what_changes": "the number of ligands, n", "about": "These values are gathered from the members' own records, and the series may have further members that aren't given here. A pair of members is compared in the methods that have both. The methods disagree on it if two put it in opposite orders, each by more than any stated margin, and it's otherwise too close to tell if one is within that margin. Signs are counted likewise. A percentage is null where the mean size is within the margin. Agreement between methods doesn't show that they're right.", "quantities": [{"quantity": "log₁₀ K of exchange, with 12 outer waters", "methods_and_checks": ["Single points in def2-TZVPD and SMD water, with any CCSD(T) in a local approximation (DLPNO) and near its basis limit, on B3LYP-D4's structures and vibrations of the lowest forms that a learned potential proposed, at 25 °C. Any CCSD(T) has ωB97M-V's outer waters. All methods share their arrangements, which scatter by about 6 kJ/mol a solute, so small differences between members may be chance. We found too few measured constants of this sort to check it. As a rough guide, this is the check of our binding constants. Against 553 binding constants that were measured, or follow from measured constants, ωB97M-V's values with 12 outer waters were 2.5 powers of ten off on average (50% of their mean size), with a mean error of +1.8."], "members": [{"member": "n = 1", "note": "[Sn(OH)₄(H₂O)₂] + C₂H₅NO₂ ⇌ [Sn(C₂H₄NO₂)(OH)₃(H₂O)] + 2 H₂O.", "ωB97M-V": 4.0, "PBE0-D3(BJ)": 4.4, "r²SCAN-D4": 2.5, "CCSD(T)": 4.6}, {"member": "n = 2", "note": "[Sn(C₂H₄NO₂)(OH)₃(H₂O)] + C₂H₅NO₂ ⇌ [Sn(C₂H₄NO₂)₂(OH)₂] + 2 H₂O.", "ωB97M-V": 0.0, "PBE0-D3(BJ)": 0.5, "r²SCAN-D4": -1.8, "CCSD(T)": 0.6}], "agreement": {"margin": 0.5, "all methods": {"on_each_member's_sign": {"agree": 1, "disagree": 1}, "on_each_pair's_order": {"agree": 1, "disagree": 0}}, "PBE0-D3(BJ) against ωB97M-V": {"on_each_member's_sign": {"agree": 1, "disagree": 0, "too_close_to_tell": 1}, "on_each_pair's_order": {"agree": 1, "disagree": 0}, "mean_difference": 0.45, "mean_absolute_difference_as_percent_of_the_mean_size": 22.5, "mean_absolute_difference_in_changes_between_members_as_percent_of_their_mean_size": 2.5}, "r²SCAN-D4 against ωB97M-V": {"on_each_member's_sign": {"agree": 1, "disagree": 0, "too_close_to_tell": 1}, "on_each_pair's_order": {"agree": 1, "disagree": 0}, "mean_difference": -1.65, "mean_absolute_difference_as_percent_of_the_mean_size": 82.5, "mean_absolute_difference_in_changes_between_members_as_percent_of_their_mean_size": 7.5}, "CCSD(T) against ωB97M-V": {"on_each_member's_sign": {"agree": 1, "disagree": 0, "too_close_to_tell": 1}, "on_each_pair's_order": {"agree": 1, "disagree": 0}, "mean_difference": 0.6, "mean_absolute_difference_as_percent_of_the_mean_size": 30.0, "mean_absolute_difference_in_changes_between_members_as_percent_of_their_mean_size": 0.0}}}, {"quantity": "log₁₀ K of exchange, with no outer waters", "methods_and_checks": ["Single points in def2-TZVPD and SMD water, with any CCSD(T) in a local approximation (DLPNO) and near its basis limit, on B3LYP-D4's structures and vibrations of the lowest forms that a learned potential proposed, at 25 °C. Each species' form was chosen by ωB97M-V, allowing for outer waters, and so needn't be its lowest without them, or in another method. We found too few measured constants of this sort to check it. As a rough guide, this is the check of our binding constants. Against 553 binding constants that were measured, or follow from measured constants, ωB97M-V's values with no outer waters were 9.3 powers of ten off on average (185% of their mean size), with a mean error of +9.3."], "members": [{"member": "n = 1", "note": "[Sn(OH)₄(H₂O)₂] + C₂H₅NO₂ ⇌ [Sn(C₂H₄NO₂)(OH)₃(H₂O)] + 2 H₂O.", "ωB97M-V": 8.7, "PBE0-D3(BJ)": 9.1, "r²SCAN-D4": 7.6, "LC-ωPBE-D3(BJ)": 9.6, "CCSD(T)": 9.3}, {"member": "n = 2", "note": "[Sn(C₂H₄NO₂)(OH)₃(H₂O)] + C₂H₅NO₂ ⇌ [Sn(C₂H₄NO₂)₂(OH)₂] + 2 H₂O.", "ωB97M-V": 6.9, "PBE0-D3(BJ)": 7.3, "r²SCAN-D4": 5.9, "LC-ωPBE-D3(BJ)": 7.8, "CCSD(T)": 7.4}], "agreement": {"margin": 0.5, "all methods": {"on_each_member's_sign": {"agree": 2, "disagree": 0}, "on_each_pair's_order": {"agree": 1, "disagree": 0}}, "PBE0-D3(BJ) against ωB97M-V": {"on_each_member's_sign": {"agree": 2, "disagree": 0}, "on_each_pair's_order": {"agree": 1, "disagree": 0}, "mean_difference": 0.4, "mean_absolute_difference_as_percent_of_the_mean_size": 5.1, "mean_absolute_difference_in_changes_between_members_as_percent_of_their_mean_size": 0.0}, "r²SCAN-D4 against ωB97M-V": {"on_each_member's_sign": {"agree": 2, "disagree": 0}, "on_each_pair's_order": {"agree": 1, "disagree": 0}, "mean_difference": -1.05, "mean_absolute_difference_as_percent_of_the_mean_size": 13.5, "mean_absolute_difference_in_changes_between_members_as_percent_of_their_mean_size": 5.6}, "LC-ωPBE-D3(BJ) against ωB97M-V": {"on_each_member's_sign": {"agree": 2, "disagree": 0}, "on_each_pair's_order": {"agree": 1, "disagree": 0}, "mean_difference": 0.9, "mean_absolute_difference_as_percent_of_the_mean_size": 11.5, "mean_absolute_difference_in_changes_between_members_as_percent_of_their_mean_size": 0.0}, "CCSD(T) against ωB97M-V": {"on_each_member's_sign": {"agree": 2, "disagree": 0}, "on_each_pair's_order": {"agree": 1, "disagree": 0}, "mean_difference": 0.55, "mean_absolute_difference_as_percent_of_the_mean_size": 7.1, "mean_absolute_difference_in_changes_between_members_as_percent_of_their_mean_size": 5.6}}}, {"quantity": "the product's shortest bond from the centre to that ligand, in Å", "methods_and_checks": ["B3LYP-D4 in C-PCM water, with no outer waters. Each species' form was chosen by ωB97M-V, allowing for outer waters, and so needn't be its lowest without them, or in another method."], "members": [{"member": "n = 1", "note": "In [Sn(C₂H₄NO₂)(OH)₃(H₂O)].", "B3LYP-D4": 2.133}, {"member": "n = 2", "note": "In [Sn(C₂H₄NO₂)₂(OH)₂].", "B3LYP-D4": 2.142}]}]}